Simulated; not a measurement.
{"formula": "SrCu2Al3", "space_group": "Cmcm", "property": "plasma frequency and Fermi velocity", "method": {"name": "r²SCAN", "program": "The DFT code and BoltzTraP2 26.3.1", "known_error": "In our tests on 28 metals, its plasma frequencies missed the measured ones by 13% in the median and were mostly too high, most of all in the magnets Fe and FeSn, at 1.7 and 2.6 times the measured."}, "notes": ["BoltzTraP2 interpolated the bands from 1088 irreducible k-points. The sums over the Fermi surface are at 300 K, without spin–orbit coupling. The plasma frequency is Drude's, unscreened. All electrons are taken to have one mean free path λ, which isn't calculated. Correlations that make electrons heavier are left out."], "values": {"plasma_frequency_eV": 3.15, "rms_fermi_velocity_1e5_m_per_s": 5.95, "resistivity_times_mean_free_path_1e-16_ohm_m2": 32.4, "lowest_plasma_frequency_eV": 2.21, "highest_plasma_frequency_eV": 3.64, "resistivity_times_mean_free_path_along_best_axis_1e-16_ohm_m2": 25.2, "resistivity_times_mean_free_path_along_worst_axis_1e-16_ohm_m2": 52.9}, "structure": {"cell": {"a": 10.52, "b": 8.108, "c": 5.146}, "sites": [["Sr", "4c", 0, 0.1599, 0.25], ["Cu", "8e", 0.2983, 0, 0], ["Al", "4c", 0, 0.5696, 0.25], ["Al", "8g", 0.1978, 0.7732, 0.25]], "relaxed_in": "r²SCAN", "starting_structure": "a calculated one from the Open Quantum Materials Database"}, "ground_state": {"method": "r²SCAN", "program": "dft", "energy_above_hull_meV_per_atom": 0, "magnetic_order": "none"}, "notes_on_the_results": {"notes": ["The plasma frequency is 3.64 eV along b, 3.41 along c and 2.21 along a, with a root mean square of 3.15. On their own k-mesh, these sums have 0.20 states per eV and atom at the Fermi level.", "The resistivity times λ is 25.2 × 10⁻¹⁶ Ω m² along b, 29.3 along c and 52.9 along a, with a harmonic mean of 32.4."]}, "run_times": {"this_property": ["r²SCAN single point with band energies, 4 runs (12 atoms, 200 k-points): from 16 s (bands at 64 k-points) to 76 s (bands at 320 k-points) on 4 vCPUs (Intel Xeon), summing to 2.9 min.", "r²SCAN single point with band energies, 2 runs (12 atoms, 200 k-points): 14 s (bands at 392 k-points) and 21 s (bands at 1,088 k-points) on 16 vCPUs.", "r²SCAN single point with band energies (12 atoms, 200 k-points, bands at 320 k-points): 3 s on one H100 GPU.", "BoltzTraP2, band interpolation and Boltzmann transport, 4 runs (12 atoms): from 5 s (5 bands, 164 irreducible k-points) to 9 s (7 bands, 1,088 irreducible k-points) on 4 vCPUs (AMD EPYC), summing to 26 s.", "Together these used 23 vCPU-minutes and 3 s of an H100."]}}